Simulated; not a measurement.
{"formula": "Cs5AgO2Te", "space_group": "P4/mmm", "property": "spin–orbit splittings at the band edges", "method": {"name": "r²SCAN with spin–orbit coupling", "program": "dft", "known_error": "In our tests on 11 semiconductors with no atom heavier than tellurium, r²SCAN's split-off energies were typically 5% under the measured ones (in Carrier and Wei, arXiv:cond-mat/0403409), while its gaps are usually too narrow, and its spin splittings have had only one test against measurement (Sakano et al., arXiv:1205.3005)."}, "notes": ["The bands, and so the gap, were made self-consistent with spin–orbit coupling, with no atom moved.", "The crystal has an inversion, which with time reversal keeps every level twofold, so no band's spins are split.", "The remaining notes are on the crystal's structure and ground state.", "r²SCAN+rVV10 puts Cu's and Ag's filled d levels too high, so such a compound's gap is typically 0.6 to 1.1 eV too narrow, and can close."], "values": {"r²SCAN_gap_without_the_coupling_eV": 1.46, "r²SCAN_gap_with_the_coupling_eV": 1.44, "valence_top_at": "Z", "conduction_bottom_at": "Γ", "valence_spin_splitting_meV": 0, "valence_spin_splitting_coefficient_α_eV_Å": 0, "conduction_spin_splitting_meV": 0, "conduction_spin_splitting_coefficient_α_eV_Å": 0}, "structure": {"cell": {"a": 5.904, "c": 9.826}, "sites": [["Cs", "1a", 0, 0, 0], ["Cs", "4i", 0, 0.5, 0.2654], ["Ag", "1b", 0, 0, 0.5], ["O", "2g", 0, 0, 0.2958], ["Te", "1c", 0.5, 0.5, 0]], "relaxed_in": "r²SCAN+rVV10", "starting_structure": "a calculated one from the Alexandria database"}, "ground_state": {"method": "r²SCAN+rVV10", "program": "dft", "energy_above_hull_meV_per_atom": 24, "magnetic_order": "none"}, "notes_on_the_results": {"notes": ["Without the coupling, neither edge is a threefold level that lies clear of the other bands, so no split-off energy is given."]}, "run_times": {"this_property": ["r²SCAN single point, 2 runs (9 atoms): 10 s (36 k-points) and 20 s (128 k-points) on 4 vCPUs (Intel Xeon).", "r²SCAN single point with band energies, 2 runs (9 atoms, 36 k-points): 13 s (bands at 12 k-points) and 23 s (bands at 42 k-points) on 4 vCPUs (Intel Xeon).", "r²SCAN+SOC single point with band energies (9 atoms, 36 k-points, with a search for the band edges over many further k-points): 6 s on 16 vCPUs (AMD EPYC).", "Together these used 6.0 vCPU-minutes."]}}